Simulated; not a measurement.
{"formula": "Sc5Co4Ru", "space_group": "P4/mmm", "property": "magnetocrystalline anisotropy and orbital moments", "method": {"name": "r²SCAN with spin–orbit coupling, in the projected form, by second variation, summed by tetrahedra", "program": "dft", "known_error": "On 20 ferromagnetic metals in our tests, given their measured structures and orders, it had the measured easy direction for 16 and the anisotropy constant within a factor of two for 10, but another order can reverse its sign. r²SCAN has no unique form for spins that can tilt. On 60 random magnets with small cells, in the DFT code but with smearing, older PAW data and coarser k-meshes, the spin–orbit part in its multicollinear form, which we trust less, differed from the projected form's by a median of 21%, and had the other sign for 6. In the projected form, second variation came within 10% of self-consistent runs for 56 of the 58 of those that had both."}, "notes": ["The anisotropy is for 0 K, and includes the dipolar energy. We haven't tested the orbital moments against measurements.", "The remaining notes are on the crystal's structure and ground state.", "r²SCAN puts the magnetic metals Cr, Fe and Co too low in energy beside many of their compounds, so one that has been made can seem unstable, most of all where that element is among its competing phases.", "r²SCAN can give a metal moments that are too large, or that the real one lacks, and can choose the wrong order."], "values": {"anisotropy_constant_MJ_per_m3": -0.38, "anisotropy_energy_meV_per_magnetic_atom": -0.092, "easy_plane_at_right_angles_to": "c", "direction_is_clear_of_the_k_point_error": true, "orbital_moments_μB": {"spins along c": {"Sc3": -0.005, "Co1": 0.042, "Co2": 0.042}, "spins along a": {"Sc3": -0.006, "Co1": 0.046, "Co2": 0.046}}}, "structure": {"cell": {"a": 3.176, "c": 15.552}, "sites": [["Sc", "1a", 0, 0, 0], ["Sc", "2g", 0, 0, 0.199], ["Sc", "2g", 0, 0, 0.3988], ["Co", "2h", 0.5, 0.5, 0.0985], ["Co", "2h", 0.5, 0.5, 0.2955], ["Ru", "1d", 0.5, 0.5, 0.5]], "relaxed_in": "r²SCAN", "starting_structure": "a calculated one from the Alexandria database"}, "ground_state": {"method": "r²SCAN", "program": "dft", "energy_above_hull_meV_per_atom": 3, "magnetic_order": "antiferromagnetic"}, "notes_on_the_results": {"notes": ["In the calculated order, spins are opposed in all of the Co1–Co1 pairs at 3.06 Å and in all of the Co1–Co2 pairs at 3.06 Å. An element's sites are numbered as they come in the structure. The real crystal's pattern can be another.", "Spin–orbit coupling is added to the collinear state by second variation. In r²SCAN the spin moments within atomic spheres are Sc3 ±0.17, Co1 ±1.24, Co2 ±1.24 μB.", "The spins lie in the plane at right angles to c. Along c they cost 0.092 meV per magnetic atom more, so K = −0.377 MJ/m³, to within about 0.042 from the k-points and how they are summed.", "In meV per magnetic atom, the energy along a less that along c is made of −0.081 from spin–orbit coupling in second variation with smearing, −0.005 from removing the smearing and −0.006 from the dipolar fields between the atoms (without a sample's shape). Half the change in each element's spin–orbit energy is Sc +0.015, Co −0.116, Ru +0.020. That splits what two elements cause together equally between them, and would add up to the first part if second order were exact.", "Orbital moments are means over a site's atoms, projected on orthogonalised (Löwdin) atomic orbitals, in second variation, and positive where parallel to the atom's spin.", "The dipolar part is summed over the spin density of the run without spin–orbit coupling. It leaves out each atom's field on itself, taking an atom to be all the points that lie nearest to it. With touching spheres as the atoms, it would be −0.004 meV per magnetic atom, in place of −0.006.", "In its projected form, r²SCAN sees the spin density only along the direction that is being tested, so a tilt of the spins away from that direction has no exchange field.", "The finest k-mesh has 2,304 points. The directions' energies are summed on it by tetrahedra, which have no smearing but converge more slowly with the k-mesh. The density, the spin and orbital moments and the elements' shares have a Gaussian smearing of 0.1 eV. The PAW data and the cutoff, of 561 eV, are the defaults of the DFT code."]}, "run_times": {"this_property": ["r²SCAN single point (10 atoms, 288 k-points, spin-polarised): 1.9 min on 4 vCPUs (Intel Xeon).", "NumPy and SciPy, dipolar sum over the spin density: 16 s on 4 vCPUs (Intel Xeon).", "r²SCAN single point with force-theorem magnetic anisotropy, continued from the converged state (10 atoms, 288 k-points, 2,304-point k-mesh for the non-self-consistent bands, spin-polarised): 21 min on 4 vCPUs (Intel Xeon).", "Together these used 92 vCPU-minutes."]}}